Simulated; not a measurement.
{"material": "amorphous SiO₂/largely crystalline HfO₂ with an oxide layer of 50% In and 50% Na", "family": "dipole layers between amorphous silica and largely crystalline hafnia", "design": {"dopant": "Na", "codopant": "In", "share": 50}, "added_cations_1e14_per_cm2": {"In": 3.63, "Na": 3.63}, "method": "Learned potentials made this structure. NEP89 quenched the two films, and PET-MAD relaxed them, and then, with every mass set to 25 u, melted the middle of the stack at 5000 K, held it at 3200 K for 4.5 ps, cooled it to 1400 K in 9 ps and then to 100 K, and relaxed it. r²SCAN at 500 eV (PAW, Γ point, dipole correction) then relaxed it for up to 12 steps, towards 0.12 eV/Å. Atoms tagged 0 stayed where the potentials put them, and those tagged 2 moved as one body. The undoped stacks' and crystalline oxides' values were calculated beforehand in the DFT code, with the same PAW files. A threshold shift is the vacuum step of a blank, which is the same stack with a layer of HfO₂, less this stack's.", "check_against_measurements": "This method missed its check: for six elements, differences between mean shifts were 0.32 V off, where 0.25 was allowed and predicting no change gives 0.44. That supports a large change's direction, and not its size. The other quantities are unchecked. No measured shift was compared for In. No measured shift was compared for Na.", "limits": "There is no silicon channel, gate metal or fixed charge, and the layer was put at the interface by hand. The potentials have no explicit long-range electrostatics. PET-MAD's energies favour large dipoles more than r²SCAN's do, so it probably exaggerates differences between layers. The slab's free faces can set its gap. The melt's height is fixed by an assumed volume for each oxide, which the added thickness mostly repeats.", "note": "This is one small glass. Its step scatters from glass to glass by 0.6 to 1.2 V, depending on the layer, so only the mean of many is a prediction. A state's shares are as the DFT code divides it among the atoms, and another division would give other shares.", "zero_of_the_shifts": "The blank only adds HfO₂ to HfO₂, which should shift nothing, yet its vacuum step lies 0.26 ± 0.05 V from that of the stack with no layer, for an unknown cause. So the zero of these shifts is unsure by about that much, and those from the blank were mostly more negative than the measured ones.", "threshold_shift_of_all_cells_V": {"mean": -0.918, "standard_error": 0.085, "cells": 128, "mean_from_the_stack_with_no_layer": -0.653}, "r2SCAN": {"vacuum_step_hafnia_less_silica_eV": -0.929, "slab_gap_eV": 3.665, "highest_filled_state_shares": {"O": 0.93, "Si": 0.06, "Hf": 0.0, "Na": 0.01, "In": 0.0}, "lowest_empty_state_shares": {"O": 0.59, "Si": 0.05, "Hf": 0.06, "Na": 0.02, "In": 0.28}, "threshold_shift_V": -0.037, "largest_force_left_eV_per_angstrom": 0.076, "dopants": {"In": {"effective_coordination_number": 4.52, "oxygen_bond_angstrom": 2.092, "share_of_its_oxygens_on_Si": 0.62, "share_of_its_oxygens_on_Hf": 0.38}, "Na": {"effective_coordination_number": 4.61, "oxygen_bond_angstrom": 2.373, "share_of_its_oxygens_on_Si": 0.89, "share_of_its_oxygens_on_Hf": 0.21}}, "Si_O_Si_bridges": 41, "oxygens_on_one_Si": 14, "O_O_bonds": 0}, "HSE06_on_that_structure": {"vacuum_step_hafnia_less_silica_eV": -1.044, "slab_gap_eV": 4.789}, "structure_from_the_learned_potentials": {"cell_angstrom": [10.5, 10.5, 28.0], "elements": "O Si Si Si O O O Si O O O O O O O Si O O Si Si O O Si O O Si O O Si O Si O Si O Si O O O Si O O O O O Si Si O O O Si O O O O Si O O Si O O O O O Si O Si O Si Si Si O O O O Hf O O O Hf Hf O Hf O Hf Hf O O Hf O O O O Hf O O O O Hf Hf O O O Hf O O Hf O O O O Hf O Hf Hf O O Hf Hf Hf O O O O O O O O O Hf O O Hf Hf Hf Hf O O O O Hf O O O O Na O In Na O In O O O O Na O O In In Na", "tags": "0001010110010101001110110111000101111000000100001001010101111010110001011212121111122222121211121222222211212221121212112122121111212212112221111111111111111111", "positions_angstrom": [[7.743, 0.365, 5.37], [9.655, 6.299, 7.989], [7.18, 1.645, 6.245], [5.092, 7.989, 13.489], [1.966, 5.513, 5.572], [2.721, 3.863, 9.585], [10.245, 7.582, 7.204], [2.216, 8.78, 10.004], [1.169, 9.943, 10.593], [6.762, 8.245, 5.176], [7.498, 1.3, 7.823], [9.744, 1.152, 10.487], [8.402, 5.485, 7.338], [7.983, 0.399, 12.524], [0.429, 5.288, 7.91], [7.582, 3.791, 12.18], [3.124, 0.401, 6.597], [3.268, 7.054, 7.334], [2.134, 8.717, 14.297], [2.5, 3.198, 11.093], [5.02, 7.146, 12.076], [9.973, 4.476, 5.619], [4.908, 7.685, 10.536], [6.372, 8.157, 10.079], [5.882, 6.712, 7.163], [10.135, 7.479, 13.018], [6.26, 9.106, 13.308], [7.468, 0.009, 9.927], [1.796, 0.036, 7.466], [5.55, 1.588, 6.046], [4.544, 6.226, 7.921], [3.786, 8.902, 10.543], [3.195, 3.532, 8.013], [9.274, 6.665, 9.469], [0.125, 4.439, 12.868], [9.152, 3.76, 12.727], [10.498, 5.999, 12.414], [1.057, 1.199, 8.361], [6.973, 10.341, 8.372], [4.412, 6.795, 5.036], [4.245, 4.676, 7.539], [9.366, 8.758, 5.184], [4.045, 2.17, 8.122], [3.702, 3.02, 12.102], [7.913, 9.271, 5.765], [8.308, 4.665, 5.941], [7.144, 5.593, 5.137], [2.264, 9.379, 8.512], [7.297, 5.104, 11.335], [2.872, 6.86, 5.757], [5.365, 10.351, 8.014], [4.517, 6.47, 9.514], [7.734, 9.245, 7.413], [7.491, 2.491, 11.158], [6.051, 6.814, 5.551], [1.938, 1.713, 10.793], [7.751, 3.126, 5.915], [8.173, 1.027, 11.026], [3.632, 8.734, 13.624], [3.506, 9.236, 17.048], [1.554, 7.413, 10.213], [1.903, 3.441, 7.001], [5.528, 7.068, 14.71], [0.908, 4.65, 6.478], [9.484, 7.247, 14.485], [6.778, 0.117, 13.625], [0.64, 10.018, 6.495], [0.274, 8.526, 6.004], [4.538, 0.976, 7.164], [0.787, 0.918, 10.009], [1.712, 7.989, 5.366], [6.5, 3.749, 13.43], [6.142, 7.506, 19.319], [2.243, 5.801, 21.142], [10.393, 2.448, 18.744], [10.216, 2.306, 20.936], [9.003, 4.168, 18.76], [2.244, 9.301, 21.145], [4.88, 2.213, 18.866], [4.802, 5.808, 18.724], [0.642, 4.308, 14.393], [10.237, 5.809, 18.79], [0.964, 9.37, 17.291], [3.71, 9.3, 22.543], [6.374, 0.557, 21.441], [7.49, 2.308, 21.143], [4.962, 5.806, 20.959], [6.374, 7.555, 21.441], [3.28, 2.056, 15.773], [5.005, 0.554, 22.915], [1.989, 7.545, 15.389], [7.82, 4.057, 22.96], [10.224, 9.209, 18.833], [6.104, 2.255, 17.21], [0.975, 5.389, 17.074], [7.487, 9.307, 21.146], [5.446, 0.998, 13.417], [3.71, 2.3, 22.543], [8.967, 2.305, 22.524], [10.259, 7.556, 22.89], [7.818, 0.558, 22.958], [10.215, 5.804, 20.936], [3.709, 5.8, 22.541], [4.962, 9.306, 20.96], [0.992, 7.504, 19.129], [2.361, 0.514, 16.721], [2.562, 7.55, 22.959], [8.65, 1.897, 17.707], [2.562, 4.05, 22.959], [5.005, 7.552, 22.916], [1.13, 0.55, 21.424], [6.12, 4.013, 19.286], [2.319, 7.6, 17.363], [1.13, 4.05, 21.421], [3.706, 3.769, 18.335], [2.561, 0.55, 22.964], [7.453, 3.806, 17.61], [8.967, 5.804, 22.523], [2.688, 4.01, 16.628], [3.5, 5.914, 17.168], [10.26, 4.052, 22.892], [8.68, 9.506, 17.549], [10.257, 0.555, 22.891], [5.005, 4.054, 22.917], [3.697, 7.586, 18.99], [4.963, 2.307, 20.96], [6.177, 0.517, 19.225], [7.402, 0.284, 15.146], [4.731, 9.333, 18.723], [4.279, 4.316, 15.261], [2.244, 2.299, 21.145], [7.551, 7.632, 17.865], [1.129, 7.551, 21.421], [8.966, 9.305, 22.523], [7.257, 0.472, 17.137], [7.489, 5.806, 21.144], [3.608, 0.702, 18.527], [0.924, 4.107, 19.372], [7.82, 7.555, 22.958], [6.374, 4.056, 21.442], [10.215, 9.305, 20.936], [6.386, 5.787, 17.387], [0.489, 0.568, 19.321], [8.908, 7.582, 19.321], [9.893, 9.402, 15.41], [9.09, 8.139, 11.984], [9.907, 5.512, 15.549], [9.953, 8.687, 9.981], [1.262, 2.299, 17.27], [7.804, 6.96, 10.907], [1.872, 10.207, 14.914], [0.951, 8.448, 13.188], [6.192, 9.187, 17.323], [7.992, 4.399, 15.776], [3.807, 0.341, 11.917], [1.196, 3.928, 11.751], [9.088, 6.491, 17.179], [6.175, 5.209, 14.997], [4.532, 2.71, 13.994], [0.874, 5.496, 10.157]]}, "structure_after_r2SCAN": {"cell_angstrom": [10.5, 10.5, 28.0], "elements": "O Si Si Si O O O Si O O O O O O O Si O O Si Si O O Si O O Si O O Si O Si O Si O Si O O O Si O O O O O Si Si O O O Si O O O O Si O O Si O O O O O Si O Si O Si Si Si O O O O Hf O O O Hf Hf O Hf O Hf Hf O O Hf O O O O Hf O O O O Hf Hf O O O Hf O O Hf O O O O Hf O Hf Hf O O Hf Hf Hf O O O O O O O O O Hf O O Hf Hf Hf Hf O O O O Hf O O O O Na O In Na O In O O O O Na O O In In Na", "tags": "0001010110010101001110110111000101111000000100001001010101111010110001011212121111122222121211121222222211212221121212112122121111212212112221111111111111111111", "positions_angstrom": [[7.743, 0.365, 5.37], [9.655, 6.299, 7.989], [7.18, 1.645, 6.245], [5.262, 8.013, 13.375], [1.966, 5.513, 5.572], [2.73, 3.874, 9.559], [10.245, 7.582, 7.204], [2.2, 8.764, 9.998], [1.15, 9.931, 10.58], [6.762, 8.245, 5.176], [7.498, 1.3, 7.823], [9.818, 1.254, 10.44], [8.402, 5.485, 7.338], [8.134, 0.458, 12.43], [0.429, 5.288, 7.91], [7.668, 3.817, 12.093], [3.124, 0.401, 6.597], [3.268, 7.054, 7.334], [2.303, 8.717, 14.102], [2.573, 3.166, 11.043], [5.173, 7.146, 11.981], [9.973, 4.476, 5.619], [4.942, 7.712, 10.467], [6.375, 8.224, 9.949], [5.882, 6.712, 7.163], [10.299, 7.502, 12.837], [6.463, 9.085, 13.145], [7.549, 0.024, 9.897], [1.796, 0.036, 7.466], [5.55, 1.588, 6.046], [4.544, 6.226, 7.921], [3.771, 8.872, 10.528], [3.195, 3.532, 8.013], [9.262, 6.67, 9.458], [0.203, 4.404, 12.776], [9.233, 3.735, 12.631], [10.591, 5.969, 12.324], [1.057, 1.199, 8.361], [6.973, 10.341, 8.372], [4.412, 6.795, 5.036], [4.245, 4.676, 7.539], [9.366, 8.758, 5.184], [4.045, 2.17, 8.122], [3.805, 3.032, 12.012], [7.913, 9.271, 5.765], [8.308, 4.665, 5.941], [7.144, 5.593, 5.137], [2.264, 9.379, 8.512], [7.405, 5.175, 11.321], [2.872, 6.86, 5.757], [5.365, 10.351, 8.014], [4.535, 6.461, 9.508], [7.734, 9.245, 7.413], [7.544, 2.544, 11.043], [6.051, 6.814, 5.551], [2.066, 1.658, 10.744], [7.751, 3.126, 5.915], [8.252, 1.091, 10.942], [3.82, 8.786, 13.471], [3.681, 9.241, 16.81], [1.523, 7.397, 10.138], [1.903, 3.441, 7.001], [5.682, 7.104, 14.602], [0.908, 4.65, 6.478], [9.672, 7.348, 14.328], [6.921, 0.112, 13.485], [0.64, 10.018, 6.495], [0.274, 8.526, 6.004], [4.538, 0.976, 7.164], [0.845, 0.921, 10.003], [1.712, 7.989, 5.366], [6.597, 3.738, 13.34], [6.333, 7.495, 19.07], [2.453, 5.798, 20.883], [10.583, 2.449, 18.509], [10.426, 2.303, 20.676], [9.205, 4.166, 18.532], [2.454, 9.299, 20.886], [5.065, 2.225, 18.609], [4.986, 5.8, 18.488], [0.757, 4.264, 14.28], [10.424, 5.81, 18.555], [1.131, 9.345, 17.03], [3.919, 9.297, 22.283], [6.584, 0.554, 21.181], [7.699, 2.306, 20.884], [5.171, 5.804, 20.699], [6.584, 7.552, 21.182], [3.476, 2.028, 15.585], [5.214, 0.551, 22.656], [2.185, 7.522, 15.162], [8.029, 4.054, 22.7], [10.42, 9.206, 18.583], [6.285, 2.266, 16.953], [1.147, 5.436, 16.848], [7.696, 9.304, 20.886], [5.574, 0.958, 13.265], [3.919, 2.297, 22.283], [9.176, 2.302, 22.264], [10.468, 7.553, 22.631], [8.028, 0.555, 22.699], [10.424, 5.802, 20.676], [3.918, 5.798, 22.281], [5.171, 9.303, 20.7], [1.184, 7.504, 18.888], [2.526, 0.509, 16.515], [2.771, 7.547, 22.699], [8.84, 1.908, 17.482], [2.771, 4.048, 22.699], [5.214, 7.549, 22.656], [1.339, 0.548, 21.164], [6.33, 4.007, 19.03], [2.505, 7.593, 17.137], [1.339, 4.047, 21.161], [3.892, 3.772, 18.119], [2.771, 0.547, 22.704], [7.668, 3.785, 17.373], [9.176, 5.801, 22.264], [2.826, 4.024, 16.431], [3.664, 5.907, 16.964], [10.469, 4.049, 22.632], [8.857, 9.522, 17.342], [10.466, 0.552, 22.632], [5.214, 4.051, 22.657], [3.888, 7.594, 18.751], [5.172, 2.304, 20.7], [6.383, 0.53, 18.97], [7.564, 0.275, 14.981], [4.91, 9.331, 18.475], [4.367, 4.334, 15.066], [2.454, 2.296, 20.885], [7.742, 7.657, 17.642], [1.338, 7.549, 21.161], [9.175, 9.302, 22.264], [7.432, 0.479, 16.96], [7.698, 5.803, 20.884], [3.804, 0.7, 18.3], [1.132, 4.106, 19.107], [8.029, 7.552, 22.698], [6.584, 4.053, 21.182], [10.424, 9.302, 20.676], [6.54, 5.776, 17.136], [0.712, 0.563, 19.049], [9.094, 7.592, 19.1], [10.038, 9.529, 15.142], [9.24, 8.18, 11.834], [10.063, 5.578, 15.337], [9.95, 8.732, 9.761], [1.442, 2.311, 17.032], [7.803, 7.062, 10.89], [2.016, 10.21, 14.694], [1.157, 8.419, 12.965], [6.365, 9.191, 17.09], [8.167, 4.431, 15.562], [3.814, 0.3, 11.925], [1.243, 3.854, 11.666], [9.246, 6.488, 16.973], [6.272, 5.222, 14.893], [4.698, 2.686, 13.863], [0.884, 5.457, 10.116]]}, "run_times": ["melt and quench of 2 cells with the learned potential PET-MAD, 64 runs (160 atoms): 1,886 to 6,805 s each on 4 vCPUs (AMD EPYC, Intel Xeon).", "r²SCAN relaxation, 128 runs (160 atoms): 115 to 591 s each on 16 vCPUs (AMD EPYC, Intel Xeon).", "HSE06 single point, 4 runs (160 atoms): 429 to 851 s each on 16 vCPUs (AMD EPYC, Intel Xeon)."]}